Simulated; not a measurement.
{"kind": "a ferroelectric domain wall in a random alloy", "material": "Hf₀.₇₅₀Zr₀.₂₅₀O₂", "phase": "the polar orthorhombic phase (Pca2₁), with its long axis a, its polar and spacer layers of oxygen stacked along b, and its polar axis c. Its non-polar parent is taken as the cubic fluorite", "condition": "on its own relaxed lattice", "wall": "180° wall on (010), with the tetragonal pattern kept and the polar layers in register", "domains": "B is A under the operation (−a,b,−c) about a cation's site of the cubic fluorite. The tetragonal pattern is the oxygen columns' alternating shift along a.", "route": "As the wall moves, each oxygen stays within its own tetrahedron of cations.", "method": "Plane-wave PAW DFT at 0 K, with no applied field and no zero-point energy, in the DFT code, whose builds are named with the runs below. The main method is r²SCAN+rVV10, on whose forces the structures were relaxed. The periodic cell has 216 sites and two walls, and is 45 Å long. It holds one random arrangement (number 2), with the guests spread evenly over the planes, and its lattice is the single domain's, relaxed in the host's shape. The wall's energy is the mean of four walls, from two cells in which the domains have changed places, so that the alloy's local preference for either domain cancels. One wall was then put at four places, 5.0 Å apart, which climbing elastic bands join. The learned potential PET-MAD proposed starts and steps. It relaxed 6 shaken copies of each single domain, 11 of each place of the wall and several starting paths for each band, and DFT tried the lowest. A copy of a single domain in which a row had reversed wasn't counted, though in a rich alloy one can be lower. The values in r²SCAN, PBEsol, LDA and HSE06 are single points on the main method's structures, stretched as each one's lattice of the pure host is, which tend to agree better than separate relaxations would. At this wall the LDA can favour the form halfway through a step, where it usually has no point. So its barriers, which count from a band's ends, can lie far under its highest climbs, as they did by 21 to 69% in three alloys that are rich in Zr. In a rich alloy the pure host's stretch leaves the other methods under stress. The DFT code's energies are on a shifted 2×2×1 k-mesh, at a cutoff of 540 eV (510 in HSE06). Its search for lower electronic states was on for each of those points, which were closed shells, without spin. No mean is given in the LDA.", "numerical_checks": "One arrangement in a small cell is only a sample. Along one series of AlScN the wall's energy strayed from a smooth trend by up to about 20%. Barriers hold only for the cell that is named, since in AlN eight lone defects' effects on one changed by 100% of their mean size, on average, in a cell of twice the area.", "series": ["The 180° wall on (010), with the tetragonal pattern kept and the polar layers in register, moving so that each oxygen stays within its own tetrahedron of cations, in HfO₂ alloyed with Zr, in arrangement 2, changing the share of its Hf that is replaced", "The 180° wall on (010), with the tetragonal pattern kept and the polar layers in register, moving so that each oxygen stays within its own tetrahedron of cations, in HfO₂ with about 25% of its Hf replaced, in arrangement 2, changing the guests"], "lab_check": "No measured wall energy, barrier or binding energy was found for HfO₂ or ZrO₂, so these values are unchecked. Of the first twelve 180° walls calculated in Hf₀.₅Zr₀.₅O₂, the main method's lowest is the one that is locally Pbca, which is the one that has been imaged (PMC8814215). That is a weak test, since earlier calculations agree. A preprint's line scans find more La at two of HfO₂'s walls than in the domains (arXiv:2603.15041), and our mark, set beforehand, was that La paired with a vacancy binds by over 0.05 eV at more than half of the walls. It does so at four of the six that were calculated, one of them by only 0.07 eV, and the other two give no binding, since the vacancy hops. That too is weak, as it tests only a sign, and our rule for telling a hop was settled after those runs.", "wall_energy_mJ_per_m2": {"r²SCAN+rVV10": 401, "r²SCAN": 367, "PBEsol": 376, "LDA": 423, "HSE06": 352}, "mean_barrier_of_the_three_steps_in_both_directions_mJ_per_m2": {"r²SCAN+rVV10": 62, "r²SCAN": 65, "PBEsol": 56, "HSE06": 59}, "agreement": "The methods agree on the sign of the wall's energy, and span 17% of the largest value. The methods agree on the sign of the mean barrier to one step of the wall, and span 14% of the largest value.", "frame": "The wall lies in the xy plane, with the domain A above it and B below, and a step moves it upwards, so that B grows. From the non-polar parent, A's cations are shifted against its anions towards +x, and B's towards −x, and at a 90° wall both towards +z as well. A row is a line of atoms along x.", "steps": [{"band": 1, "cations_beside_the_oxygens_that_move": {"Zr": 2, "Hf": 6}, "barrier_upwards_and_downwards_eV": {"r²SCAN+rVV10": [0.242, 0.171], "r²SCAN": [0.249, 0.184], "PBEsol": [0.215, 0.159], "LDA": [0.193, 0.123], "HSE06": [0.214, 0.175]}}, {"band": 2, "cations_beside_the_oxygens_that_move": {"Hf": 6, "Zr": 2}, "barrier_upwards_and_downwards_eV": {"r²SCAN+rVV10": [0.224, 0.186], "r²SCAN": [0.233, 0.2], "PBEsol": [0.201, 0.171], "LDA": [0.171, 0.132], "HSE06": [0.207, 0.188]}}, {"band": 3, "cations_beside_the_oxygens_that_move": {"Zr": 2, "Hf": 6}, "barrier_upwards_and_downwards_eV": {"r²SCAN+rVV10": [0.168, 0.23], "r²SCAN": [0.186, 0.24], "PBEsol": [0.154, 0.203], "LDA": [0.108, 0.171], "HSE06": [0.179, 0.211]}}], "in_r²SCAN+rVV10": {"lattice_Å": {"a": 5.241, "b": 5.028, "c": 5.053}, "shift_between_the_domains_as_a_share_of_the_pure_host's": 1.0, "wall's_area_in_the_cell_Å2": 53.0, "pure_host's_wall_energy_mJ_per_m2": 420, "bonds_and_charges": {"about": "An ion's neighbours are the counter-ions within 1.27 times the mean of its three shortest bonds.", "in_a_single_domain": {"O": {"least_and_most_Bader_charge": [-1.37, -1.34]}, "Hf": {"ions_by_number_of_neighbours": {"7": 54}, "shortest_mean_longest_bond_Å": [2.022, 2.144, 2.238], "least_and_most_Bader_charge": [2.73, 2.73]}, "Zr": {"ions_by_number_of_neighbours": {"7": 18}, "shortest_mean_longest_bond_Å": [2.029, 2.157, 2.253], "least_and_most_Bader_charge": [2.69, 2.69]}}, "within_2.9_Å_of_the_walls": {"O": {"least_and_most_Bader_charge": [-1.39, -1.33]}, "Hf": {"ions_by_number_of_neighbours": {"7": 13}, "shortest_mean_longest_bond_Å": [2.012, 2.161, 2.408], "least_and_most_Bader_charge": [2.73, 2.74]}, "Zr": {"ions_by_number_of_neighbours": {"7": 3}, "shortest_mean_longest_bond_Å": [2.024, 2.176, 2.405], "least_and_most_Bader_charge": [2.69, 2.7]}}}}, "gap_on_the_k-mesh,_which_misses_Γ,_in_a_single_domain_and_with_the_walls_eV": {"r²SCAN+rVV10": [4.85, 4.65], "HSE06": [5.97, 5.77]}, "structure_in_r²SCAN+rVV10": {"about": "The atoms within 2.9 Å of the plane where the domains were joined, in Å.", "cell": [[5.053, 5.241, 0.0], [-5.053, 5.241, 0.0], [0.038, 0.021, 45.442]], "atoms": ["O 1.728 1.856 -2.814", "O -0.781 6.003 -2.824", "O 1.781 4.508 -2.242", "O 4.315 3.352 -2.238", "O 1.731 7.102 -2.819", "O -0.813 0.760 -2.810", "O -3.271 4.507 -2.227", "O -0.752 3.355 -2.232", "Hf 0.062 -0.095 -1.207", "Hf 2.592 2.722 -1.215", "Hf 0.067 5.149 -1.208", "Hf -2.464 2.704 -1.199", "O 1.245 1.155 -0.005", "O -1.272 6.711 -0.021", "O 1.253 3.691 0.011", "O 3.772 4.177 0.006", "O 1.259 6.381 0.005", "O -1.276 1.476 0.022", "O -3.808 3.684 0.008", "O -1.274 4.170 0.013", "Hf -0.082 2.714 1.230", "Zr -2.614 5.169 1.232", "Zr -0.087 7.930 1.235", "Hf 2.447 5.153 1.230", "O 0.826 1.844 2.821", "O -1.685 6.028 2.825", "O 0.727 4.514 2.256", "O 3.241 3.362 2.255", "O 0.823 7.095 2.850", "O -1.715 0.766 2.836", "O -4.326 4.501 2.265", "O -1.786 3.352 2.267"]}, "run_times": ["r²SCAN+rVV10 relaxation of the unit cell, with starts or steps proposed by the learned potential PET-MAD, and its Berry phases (12 atoms): 73 s on 8 vCPUs (AMD EPYC).", "r²SCAN+rVV10 relaxations and elastic bands of a clean wall in the DFT code, with starts or steps proposed by the learned potential PET-MAD (108 atoms): 2,751 s on 8 vCPUs (AMD EPYC).", "r²SCAN+rVV10 single points, with a search for lower electronic states (108 atoms): 905 s on 8 vCPUs (AMD EPYC).", "r²SCAN+rVV10 relaxations of the alloy's two single domains, in the DFT code, with starts or steps proposed by the learned potential PET-MAD (216 atoms): 747 s on 16 vCPUs (Intel Xeon).", "r²SCAN+rVV10 relaxations of the alloy with the wall at one place, in the DFT code, with starts or steps proposed by the learned potential PET-MAD, 5 runs (216 atoms): 315 to 1,221 s each on 16 vCPUs (AMD EPYC, Intel Xeon).", "r²SCAN+rVV10 elastic bands of one step of the wall, in the DFT code, with starts or steps proposed by the learned potential PET-MAD, 3 runs (216 atoms): 1,881 to 3,489 s each on 16 vCPUs (AMD EPYC, Intel Xeon).", "r²SCAN+rVV10 single points, with a search for lower electronic states (216 atoms): 3,051 s on 16 vCPUs (Intel Xeon).", "r²SCAN relaxation of the unit cell, with starts or steps proposed by the learned potential PET-MAD, and its Berry phases (12 atoms): 61 s on 8 vCPUs (AMD EPYC).", "r²SCAN single points, with a search for lower electronic states (216 atoms): 2,870 s on 16 vCPUs (Intel Xeon).", "PBEsol relaxation of the unit cell, with starts or steps proposed by the learned potential PET-MAD, and its Berry phases (12 atoms): 63 s on 8 vCPUs (AMD EPYC).", "PBEsol single points, with a search for lower electronic states (216 atoms): 760 s on 16 vCPUs (Intel Xeon).", "LDA relaxation of the unit cell, with starts or steps proposed by the learned potential PET-MAD, and its Berry phases (12 atoms): 55 s on 8 vCPUs (AMD EPYC).", "LDA single points, with a search for lower electronic states (216 atoms): 570 s on 16 vCPUs (AMD EPYC).", "HSE06 relaxation of the unit cell, with starts or steps proposed by the learned potential PET-MAD (12 atoms): 63 s on 8 vCPUs (AMD EPYC).", "HSE06 single points, with a search for lower electronic states (216 atoms): 324 s on one H100."]}